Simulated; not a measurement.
{"formula": "Sc6AlSn2", "space_group": "P-62m", "property": "relaxed structure and formation energy", "method": {"name": "r²SCAN", "program": "dft", "known_error": "On alloys and other crystals with few anions or none in our tests, it missed measured formation enthalpies by 0.05 eV per atom and volumes by 1.5% on average. Its competing phases and elements may have used any of our builds. Put on one zero, their energies agreed within 0.13 meV per atom in nine of ten, but about one magnetic run in fifty ended in another state."}, "notes": ["The values with spin–orbit coupling rest on a further run, with no atom moved and the spins started along c. All the others leave it out.", "The hull is built from a list of measured and predicted phases of these elements, in the same method. Most of those were relaxed by a learned potential and then loosely by DFT, which in a few left the potential's cell as it was.", "In our tests the cohesive energies of 22 transition metals missed by 0.4 eV per atom on average, and a compound carries its elements' errors in proportion.", "The states at the Fermi level are averaged over about 0.1 eV.", "A label such as Sc1 counts that element's sites, in the structure's order.", "The formation energy is relative to hcp Sc (ferromagnetic in r²SCAN, unlike the real metal; the moments lower that metal by about 40 meV per Sc atom), fcc Al and grey Sn.", "Our list of phases has no other structure of this formula, so none was compared.", "r²SCAN puts grey tin, the reference for Sn, about 0.1 eV per atom too far below white tin, the metal (against the real difference in Mehl et al., arXiv:2010.07168). So a metal's formation energy can be about 0.1 eV too high for each Sn atom, as our fit to measured intermetallics also finds, with a wide scatter. That changes its energy above the hull only where elemental Sn is a competing phase.", "r²SCAN can give a metal moments that are too large, or that the real one lacks, and can choose the wrong order."], "structure": {"cell": {"a": 7.702, "c": 4.117}, "sites": [["Sc", "3f", 0.4061, 0, 0], ["Sc", "3g", 0.7527, 0, 0.5], ["Al", "1a", 0, 0, 0], ["Sn", "2d", "1/3", "2/3", 0.5]], "relaxed_in": "r²SCAN", "before_relaxation": {"source": "a calculated one from the Alexandria database", "space_group": "P-62m", "cell": {"a": 8.003, "c": 3.739}, "sites": [["Sc", "3f", 0.3844, 0, 0], ["Sc", "3g", 0.7326, 0, 0.5], ["Al", "1a", 0, 0, 0], ["Sn", "2d", "1/3", "2/3", 0.5]]}}, "values": {"formation_energy_eV_per_atom": -0.54, "energy_above_hull_meV_per_atom": 35, "cohesive_energy_eV_per_atom": 4.35, "band_gap_eV": 0.0, "states_at_fermi_level_per_eV_per_atom": 0.5, "unenhanced_sommerfeld_coefficient_mJ_per_K2_per_mol_of_atoms": 1.17, "density_g_per_cm3": 4.19, "volume_Å3_per_atom": 23.5, "magnetic_order": "ferromagnetic", "kind_of_order_is_decided_in_this_method": true, "net_moment_μB_per_formula_unit": 5.03, "formation_energy_with_spin_orbit_eV_per_atom": -0.541, "band_gap_with_spin_orbit_eV": 0.0, "states_at_fermi_level_with_spin_orbit_per_eV_per_atom": 0.51, "dimensions_of_bonding": 3, "is_polar": false, "nearest_neighbours_Å": {"Sc–Al": 2.8, "Sc–Sn": 2.95}, "neighbours": {"Sc1": "4 Sn at 3.11 Å, 1 Al at 3.13 Å and 6 Sc (2 at 3.37 and 4 at 3.42 Å)", "Sc2": "2 Al at 2.80 Å, 2 Sn at 2.95 Å and 8 Sc (2 at 3.30, 2 at 3.37 and 4 at 3.42 Å)", "Al": "9 Sc (6 at 2.80 and 3 at 3.13 Å) [tricapped trigonal prism]", "Sn": "9 Sc (3 at 2.95 and 6 at 3.11 Å)"}, "lowest_mixture_of_other_formulas": [{"formula": "Sc5Sn3", "space_group": "P6_3/mcm", "share_of_atoms": 0.593, "formation_energy_eV_per_atom": -0.753, "structure_is_from": "the Materials Project"}, {"formula": "Sc3Al", "space_group": "P6_3/mmc", "share_of_atoms": 0.296, "formation_energy_eV_per_atom": -0.295, "structure_is_from": "the Materials Project"}, {"formula": "Sc2Al", "space_group": "P6_3/mmc", "share_of_atoms": 0.111, "formation_energy_eV_per_atom": -0.376, "structure_is_from": "the Materials Project"}], "energy_above_that_mixture_meV_per_atom": 35}, "notes_on_the_results": {"notes": ["DFT reaches this structure both by itself and after a learned potential has taken the relaxation's first steps. No distortion of lower symmetry was looked for, except any that an order of spins or orbitals brings, so the crystal may be unstable against one."]}, "run_times": {"relaxation_and_ground_state": ["The learned potential PET-MAD, first guess at the structure, which DFT may not use (9 atoms): 13 s on 4 vCPUs (Intel Xeon).", "r²SCAN single point, 13 runs (9 atoms): from 13 s (250 k-points, light settings) to 1.9 min (275 k-points, spin-polarised, light settings) on 4 vCPUs (Intel Xeon), summing to 11 min.", "r²SCAN single point, 8 runs (18 atoms, spin-polarised): from 8 s (5×5×5 k-mesh, light settings) to 2.6 min (180 k-points, light settings) on 16 vCPUs, summing to 7.1 min.", "r²SCAN relaxation, 3 runs (spin-polarised): from 24 s (9 atoms, 112 k-points, 2 steps) to 98 s (18 atoms, 135 k-points, 5 steps) on 16 vCPUs (Intel Xeon), summing to 2.5 min.", "r²SCAN relaxation, 2 runs (9 atoms, 112 k-points, spin-polarised): 28 s (2 steps) and 44 s (6 steps) on 4 vCPUs.", "r²SCAN single point (9 atoms, 250 k-points, spin-polarised, light settings): 2.4 min on 4 vCPUs (Intel Xeon).", "r²SCAN single point with band energies (9 atoms, 588 k-points, bands at 120 k-points, spin-polarised): 17 s on 16 vCPUs (AMD EPYC).", "r²SCAN single point with density of states (9 atoms, 112 k-points, 896-point k-mesh for the density of states, spin-polarised): 14 s on 16 vCPUs (Intel Xeon).", "r²SCAN+SOC single point with density of states (9 atoms, 112 k-points, 896-point k-mesh for the density of states): 63 s on 16 vCPUs (Intel Xeon).", "Together these used 4.0 vCPU-hours."]}}